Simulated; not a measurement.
{"formula": "LiLa4AuO8", "space_group": "Cmmm", "property": "dielectric response", "method": {"name": "r²SCAN perturbation theory, at 0 K", "program": "dft", "known_error": "In our tests against measurements, in r²SCAN, electronic permittivities under 5, in transition metals' compounds, were typically 10% off (4 crystals), and static ones under 20 were 4% off (85, mostly measured at room temperature)."}, "notes": ["The indices and the reflectance, at normal incidence, hold well below the gap and above the vibrations, and the polarisability is by Clausius and Mossotti's relation. A single permittivity is a mean over directions, and the single index and the reflectance follow from the mean electronic permittivity. The principal indices are listed lowest first, and the birefringence is their spread.", "Tensors have x along a and y in the plane of a and b, and a Born tensor is that of the atom at its site's listed position, with a row for each direction of the field. An element's sites are numbered in the structure's order.", "The listed frequencies are harmonic, at Γ and transverse, with each degenerate set given once. Stability away from Γ wasn't calculated.", "The values leave out spin–orbit coupling.", "The remaining notes are on the crystal's structure and ground state.", "In our tests on compounds of Rh, Ir, Pd, Pt or Au with oxygen or a halogen, the gap in r²SCAN was typically 30 to 50% narrower than HSE06's, which may itself be too wide."], "structure": {"cell": {"a": 5.753, "b": 12.485, "c": 5.753}, "sites": [["Li", "2a", 0, 0, 0], ["La", "4i", 0, 0.351, 0], ["La", "4j", 0, 0.1496, 0.5], ["Au", "2c", 0.5, 0, 0.5], ["O", "8m", 0.25, 0.25, 0.2493], ["O", "8o", 0.2525, 0, 0.2526]], "relaxed_in": "r²SCAN", "starting_structure": "a measured one from the Crystallography Open Database"}, "values": {"static_permittivity": 19.0, "electronic_permittivity": 4.5, "ionic_permittivity": 14.5, "refractive_index": 2.12, "principal_refractive_indices": [2.037, 2.163, 2.163], "birefringence": 0.126, "reflectance_below_the_gap": 0.129, "electronic_polarisability_Å3_per_formula_unit": 26.6, "static_permittivity_tensor": [[20.2, 0, 0], [0, 16.7, 0], [0, 0, 20.2]], "electronic_permittivity_tensor": [[4.68, 0, 0], [0, 4.15, 0], [0, 0, 4.68]], "born_charges_e": [{"site": "Li", "mean": 1.49, "tensor": [[1.78, 0, 0], [0, 0.91, 0], [0, 0, 1.78]]}, {"site": "La1", "mean": 4.11, "tensor": [[3.54, 0, 0], [0, 3.98, 0], [0, 0, 4.8]]}, {"site": "La2", "mean": 4.08, "tensor": [[4.71, 0, 0], [0, 4.06, 0], [0, 0, 3.46]]}, {"site": "Au", "mean": 1.32, "tensor": [[2.08, 0, 0], [0, -0.2, 0], [0, 0, 2.08]]}, {"site": "O1", "mean": -2.7, "tensor": [[-2.88, 0.12, 0], [0.08, -2.34, 0], [0, 0, -2.88]]}, {"site": "O2", "mean": -2.1, "tensor": [[-2.22, 0, -0.3], [0, -1.86, 0], [-0.3, 0, -2.22]]}], "infrared_active_frequencies_cm-1": [96, 99, 103, 123, 126, 197, 266, 275, 278, 287, 297, 304, 310, 321, 321, 488, 531, 552, 552], "permittivity_that_each_adds": [1.41, 1.53, 1.62, 0.0, 0.13, 0.01, 2.14, 2.9, 2.99, 0.05, 0.42, 0.45, 0.32, 0.05, 0.06, 0.1, 0.0, 0.18, 0.18], "other_optical_frequencies_cm-1": [90, 104, 122, 123, 147, 182, 215, 226, 254, 261, 264, 290, 298, 315, 341, 434, 434, 537, 543, 612], "highest_polar_longitudinal_frequency_cm-1": 624}, "ground_state": {"method": "r²SCAN", "program": "dft", "energy_above_hull_meV_per_atom": 0, "magnetic_order": "none"}, "notes_on_the_results": {"notes": ["Of the 14.5 that the ions add to the mean permittivity, 2.99 comes from the vibration at 278 cm⁻¹ (kinetic energy 89% O), 2.90 from that at 275 cm⁻¹ (85% O) and 2.14 from that at 266 cm⁻¹ (84% O). The lowest vibration that adds 0.1 or more is at 96 cm⁻¹ (50% Au, 35% La and 15% O), and adds 1.41. The polar vibrations' mean frequency, weighted by what each adds and taken over inverse squares, is 157 cm⁻¹.", "The lowest optical vibration's kinetic energy is 100% O, and the highest one's 100% O.", "The structure's symmetry forbids piezoelectricity."]}, "run_times": {"this_property": ["r²SCAN DFPT Γ-point phonons, permittivity and Born charges with their ground state (14 atoms, 96 k-points, further k-points of its own for the field's response): 37 s on 16 vCPUs (AMD EPYC)."]}}